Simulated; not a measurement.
{"formula": "RuRh3Pt12", "space_group": "P4/mmm", "property": "orbital make-up of the electronic states", "method": {"name": "r²SCAN, with Löwdin's projections of the states", "program": "our DFT code", "known_error": "In our tests on 61 crystals, our DFT code and VASP agreed within 0.05 eV on a centre and 1 point on a share nine times in ten, but another choice of orbitals often changes a share by 10 to 60% of itself, and typically moves a centre by 0.1 eV, or by 0.3 for an early metal's d and 0.7 for a metal's p."}, "notes": ["Our DFT code projects the states on free atoms' orbitals, made orthogonal by Löwdin's method, and our own script averages over energy, so counts and shares are approximate.", "A shell's centre is the mean energy of the middle 80% of its filled states, over all its element's atoms, and its marks are the means around their 10% and 90% points. Its count includes its share of the bonds, so a formally empty shell has one too.", "Energies are from the Fermi level, and states are counted down to −12 eV. A shell may have gaps between its marks, so its centre is a mean and needn't be a level. Weight in a distant band can pull a mark far out, and the centre too.", "Densities of states are of both spins, and are converged to about 5%, except beside narrow peaks and in dips. Those at the Fermi level are averaged over about 0.1 eV, so beside a steep edge they take in its tail.", "The rest of the states lies in shells that aren't named, such as most elements' outer s, or in no orbital, as between the atoms. Most metals' empty p shells aren't projected on, so their neighbours' counts and shares take in part of that weight.", "These states are calculated without spin–orbit coupling, which would split Pt 5d.", "The remaining notes are on the crystal's structure and ground state.", "The magnetic orders were compared without spin–orbit coupling, which is strong on Ru, and can change which is lowest.", "r²SCAN can give a metal moments that are too large, or that the real one lacks, and can choose the wrong order."], "structure": {"cell": {"a": 3.912, "c": 15.619}, "sites": [["Ru", "1a", 0, 0, 0], ["Rh", "1b", 0, 0, 0.5], ["Rh", "2g", 0, 0, 0.2507], ["Pt", "1c", 0.5, 0.5, 0], ["Pt", "1d", 0.5, 0.5, 0.5], ["Pt", "2h", 0.5, 0.5, 0.2499], ["Pt", "4i", 0, 0.5, 0.1242], ["Pt", "4i", 0, 0.5, 0.3752]], "relaxed_in": "r²SCAN", "starting_structure": "a calculated one from the Alexandria database"}, "values": {"filled_shells": {"Ru 4d": {"electrons_per_atom": 7.1, "centre_eV": -3.1, "lower_mark_eV": -6.3, "upper_mark_eV": -0.6}, "Rh 4d": {"electrons_per_atom": 8.2, "centre_eV": -2.63, "lower_mark_eV": -5.8, "upper_mark_eV": -0.5}, "Pt 5d": {"electrons_per_atom": 8.9, "centre_eV": -3.68, "lower_mark_eV": -6.2, "upper_mark_eV": -0.8}}, "states_at_the_fermi_level_per_eV_per_atom": 1.57, "mean_states_per_eV_per_atom_in_ranges_from_the_fermi_level": {"−1.5 to 0 eV": 1.24, "−0.3 to 0 eV": 1.48, "0 to 0.3 eV": 1.48, "0 to 1.5 eV": 0.74}, "shares_at_the_fermi_level_percent": {"Pt 5d": 67, "Rh 4d": 25, "Ru 4d": 4, "the rest": 4}, "states_at_the_fermi_level_per_eV_per_atom_of_its_element": {"Ru 4d": 1.05, "Rh 4d": 2.07, "Pt 5d": 1.4}}, "ground_state": {"method": "r²SCAN", "program": "our DFT code", "energy_above_hull_meV_per_atom": 21, "magnetic_order": "antiferromagnetic"}, "notes_on_the_results": {"notes": ["Within 1.5 eV of the Fermi level the density of states, per eV and atom and averaged over about 0.1 eV, is highest (1.57) at the Fermi level. Within 1.5 eV of the Fermi level it is lowest (0.26) at +1.20 eV."]}, "run_times": {"this_property": ["Our DFT code, r²SCAN single point with density of states (32 atoms, 135 k-points, 765-point k-mesh for the density of states, spin-polarised): 3.5 min on 16 vCPUs (AMD EPYC)."]}}